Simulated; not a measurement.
{"formula": "TaON", "space_group": "C2/m", "property": "band gap under pressure", "method": {"name": "r²SCAN, from cells of slightly less and more volume with the shape and atoms relaxed, at 0 K", "program": "dft", "known_error": "In our tests of r²SCAN on nine mostly stiff crystals without moments, the gap's dE/d ln V was on average 1.0 eV from the measured one and its dE/dP 7 meV per GPa, though a soft crystal's error per GPa can be many times that."}, "notes": ["The slopes leave out spin–orbit coupling, which can change them.", "The remaining notes are on the crystal's structure and ground state.", "A real form can lie above another if it is made at high pressure or temperature. DFT can also misrank two forms, as r²SCAN puts rutile above anatase, and hcp Co above bcc.", "The gap in r²SCAN is typically 20 to 30% too narrow, by our tests."], "caution": "Some of these results are doubtful; see the notes after them.", "values": {"gap_slope_with_pressure_meV_per_GPa": 7.4, "gap_slope_with_log_volume_eV": -1.78, "least_direct_gap_slope_with_log_volume_eV": null, "hydrostatic_bulk_modulus_GPa": 240}, "structure": {"cell": {"a": 13.062, "b": 3.857, "c": 6.722, "beta": 107.68}, "sites": [["Ta", "4i", 0.1023, 0, 0.2078], ["Ta", "4i", 0.1885, 0, 0.8049], ["O", "4i", 0.1403, 0, 0.5065], ["O", "4i", 0.3649, 0, 0.7893], ["N", "4i", 0.0543, 0, 0.863], ["N", "4i", 0.2586, 0, 0.1476]], "relaxed_in": "r²SCAN", "starting_structure": "a measured one from the Crystallography Open Database"}, "ground_state": {"method": "r²SCAN", "program": "dft", "energy_above_hull_meV_per_atom": 42, "band_gap_eV": 2.64, "band_gap_with_spin_orbit_eV": 2.63, "magnetic_order": "none"}, "notes_on_the_results": {"notes": ["With 2% less and more volume (steps of 0.02 in ln V), and the shape and atoms relaxed, the pressure changes by +5.00 and −4.58 GPa, which is a bulk modulus of 240 GPa. Each 1% of volume changes a by 0.37%, b by 0.32% and c by 0.29%, and the angles too.", "The r²SCAN gap changes by +36 meV when squeezed and by −36 meV when stretched, so dE/d ln V is −1.78 eV and dE/dP is 7.4 meV per GPa.", "The least direct gap changes by +23 meV when squeezed and by −46 meV when stretched. Those make no single slope. The squeezed side alone gives a dE/d ln V of −1.13 eV and the stretched side −2.31, and neither counts as a result.", "The remaining notes are on the crystal's structure and ground state.", "The crystal lies 42 meV per atom above another structure of this formula, a measured one (COD 1525454) in space group P2_1/c."]}, "run_times": {"this_property": ["r²SCAN relaxation in a fixed cell, 9 runs (12 atoms, 240 k-points): from 5 s (1 step) to 64 s (10 steps) on 16 vCPUs, summing to 4.7 min.", "r²SCAN single point with band energies, 3 runs (12 atoms, 72 k-points): from 23 s (bands at 67 k-points) to 26 s (bands at 78 k-points) on 4 vCPUs (Intel Xeon), summing to 74 s.", "Together these used 79 vCPU-minutes."]}}